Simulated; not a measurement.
{"formula": "Mg2IrSi2", "space_group": "C2/m", "property": "optical response and colour of a metal", "method": {"name": "r²SCAN", "program": "dft", "known_error": "In our tests on 21 metals, its reflectance near 633 nm missed the measured one by 4 percentage points in the median, but by 19 to 28 in copper, TiN and AuAl₂, and in an earlier test by 38 in VN."}, "notes": ["The spectrum is that of independent particles, without local fields or spin–orbit coupling. The free electrons' damping isn't calculated, but taken as 0.1 eV. The transitions between bands are smeared by 0.1 eV, and their lifetimes, which would smooth peaks and dips, are left out.", "A reflectance is a flat surface's at normal incidence, and the colour is that of its mirror reflection in daylight. They and ε are means over polarisations. The film is free-standing and has that mean ε, and the sunlight is AM1.5G. The sphere is far smaller than the wavelength, and a value for a range is a mean over photon energy. The dip is the lowest clear local minimum from 390 to 750 nm, and its place is only rough.", "The lowest plasmon is taken as the first energy at which ε₁ rises through zero with an ε₂ under 2, or under 5 if that zero is sharp. The strongest peak of energy loss can lie far higher. Over 8 eV ε₁ often grazes zero, so the plasmon can be many eV wide, and another zero could have counted. Its energy hasn't been tested against measurement."], "caution": "The crystal's structure or ground state is in some doubt; see the notes after the results.", "values": {"unscreened_plasma_energy_of_free_electrons_eV": 4.11, "least_unscreened_plasma_energy_over_polarisations_eV": 3.23, "polarisation_of_plasmon_and_onset": "in the direction in which the crystal conducts best", "lowest_plasmon_eV": 17.95, "interband_onset_eV": null, "reflectance_percent": {"450 nm": 46, "550 nm": 46, "633 nm": 46, "650 nm": 47}, "permittivity_at_633_nm": {"ε1": 4.2, "ε2": 16}, "dip_in_reflectance": {"wavelength_nm": 580, "reflectance_percent": 46}, "interband_ε2": {"0.5 eV": 32, "0.75 eV": 28, "1 eV": 24, "1.25 eV": 23, "1.5 eV": 18, "2 eV": 15, "3 eV": 16, "5 eV": 8.0}, "colour_CIELAB": {"L*": 74, "a*": 0, "b*": 0, "C*": 0}, "sunlight_absorbed_by_an_opaque_piece_percent": 48, "daylight_through_a_10_nm_film_percent": 29, "width_of_hyperbolic_range_eV": 0.0, "absorption_of_a_small_sphere_in_water_um2_per_um3": {"400 to 700 nm": 13, "700 to 1350 nm": 6.6}, "mean_interband_ε2_from_800_to_2500_nm": 25}, "structure": {"cell": {"a": 9.833, "b": 4.065, "c": 9.492, "beta": 117.89}, "sites": [["Mg", "4i", 0.006, 0, 0.1813], ["Mg", "4i", 0.1929, 0, 0.6087], ["Ir", "4i", 0.2734, 0, 0.1372], ["Si", "4i", 0.3639, 0, 0.9428], ["Si", "4i", 0.4889, 0, 0.618]], "relaxed_in": "r²SCAN", "starting_structure": "a calculated one from the Open Quantum Materials Database"}, "ground_state": {"method": "r²SCAN", "program": "dft", "energy_above_hull_meV_per_atom": 22, "magnetic_order": "none"}, "notes_on_the_results": {"notes": ["The free electrons' plasma energy is 4.11 eV (5.0 along b, 3.9 nearly perpendicular to the bc plane and 3.2 at 7° from c). The plasmon is given for light polarised in the direction in which the crystal conducts best. That polarisation's ε₁ first rises through zero at 0.97 eV, but with an ε₂ of 30 that is too damped to count as a plasmon. The lowest zero that is sharp, or has little loss, is the plasmon at 17.95 eV.", "For light polarised in the direction in which the crystal conducts best, the ε₂ of the transitions between bands is already over 1 at 0.3 eV, the lowest energy that is looked at, so no onset is given. A clear window, in which it stays under 1 just above the plasmon, is looked for only where the plasmon lies under 5 eV.", "At 633 nm, by axis, ε is −1.1 + 20i along b, 3.6 + 12i nearly perpendicular to the bc plane and 10 + 16i at 7° from c. Depending on the polarisation, the reflectance runs from 40 to 55%, a contrast of 15 points.", "The absorption of a small sphere of it in water has no strong, clear peak between 0.5 and 5 eV, but rises to 66 μm² per μm³ by 5 eV. The sphere's plasmon needs ε₁ near −3.5 and a small ε₂.", "From 0.68 eV to 3.11 eV, ε₁ is negative for one polarisation and positive for another, and that is the widest of several such stretches. But to count as hyperbolic it has to be larger in size than ε₂ in both, and no such range is 0.05 eV wide. Within that stretch it comes nearest at 0.97 eV, where ε is −10 + 26i at 47° from a and 8.0 + 21i at 19° from c.", "The remaining notes are on the crystal's structure and ground state.", "Another structure of this formula, one from OQMD in space group P4/mbm, lies 13 meV per atom below the crystal."]}, "run_times": {"this_property": ["r²SCAN single point with independent-particle optics (10 atoms, 450 k-points, 107 bands, k·p interpolation between the k-points): 40 s on 16 vCPUs (Intel Xeon)."]}}